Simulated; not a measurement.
{"title": "A matched pair for the selective deposition of Mo: MoOCl₄, with no inhibitor, on hydroxylated SiGe and on SiO₂", "precursor": "MoOCl₄ [tetrachlorooxomolybdenum]", "co-reactant": "H₂ [hydrogen]", "series": ["Selective deposition: MoOCl₄ [tetrachlorooxomolybdenum], with no inhibitor, on two surfaces. The first is each member in turn, and the second is amorphous SiO₂ with 4.1 OH per nm²", "Selective deposition: each precursor, with no inhibitor, on two surfaces. The first is Si₀.₅Ge₀.₅(100), with OH on each dimer's Si and H on its Ge, on alternate sides of the row, and the second is amorphous SiO₂ with 4.1 OH per nm²"], "method": "Plane-wave PAW DFT, on periodic slabs. Learned potentials quenched any glass and proposed the poses and paths, and r²SCAN+rVV10 refined the lowest, so it gives the structures, bond lengths and charges. The other functionals' energies are single points on those structures, with hybrids only where the slab has a gap. A lower pose or path may exist, and only a few sorts of first reaction were searched.", "known_errors": "Such calculations failed our test of whether they predict a measured selectivity. A kinetic rule, which we fixed beforehand, turned their energies into a call of growth on one surface, on the other, or with no selectivity. It was right for 22 of 50 published cases (44%), where always saying “no selectivity” is right for 25. Of the 25 selective cases it got 6 and had 3 backwards, and it called 9 of the other 25 selective. Where all the functionals agreed it was right for 19 of 38. On 24 further cases it got 11, as does that same guess. This tests the slabs, the energies and that rule together, and says nothing of any one energy's accuracy. The simpler comparisons of rates that are given here weren't tested themselves, and neither they nor the methods' agreement should be read as a forecast of whether or where a film grows. Each surface is one small, ideal patch, which is taken to stay as it is. A rate is that of the most reactive site that was found, however scarce, so a face with few such sites can seem as reactive as one with many. Steps, grain boundaries, dirt, later reactions, the precursor's decomposition in the gas and the growth of nuclei are left out, so a ratio of first steps' rates isn't a film's selectivity. This method's transition states missed our check against measurements: r²SCAN+rVV10 put 18 of 19, mostly of small molecules on silicon and metals, lower against the gas than experiments do, and was off by 0.38 eV on average (76% of their mean size, or 3.7 decades in a rate at 250 °C), and rev-vdW-DF2 by 0.30 eV (59%). A second check judged r²SCAN+rVV10's mean errors by pass marks that we fixed beforehand. Its measurements are mostly of small molecules, and its desorptions mostly of weakly bound ones, near 200 K. The 55 free-energy barriers to desorption from metals were 22% off, mostly too high, which passes, but is no better than guessing one value for all (rev-vdW-DF2 was 30% off, mostly too low, and misses). Without Au and Ag r²SCAN+rVV10's error is 32%, which would miss. The 31 on bare oxides and graphite were 18% off, which passes (rev-vdW-DF2 was 29% off, and misses). The 20 prefactors of desorption were 1.5 decades off, mostly too high, which only just passes, but is no better than guessing one value for all. The 16 free-energy barriers to a first reaction on metals were 26% off, mostly too low, which misses (rev-vdW-DF2 was 26% off, mostly too low, and misses). The 14 free-energy barriers to a layer's decomposition on metals were 51% off, mostly too high, which misses, and is no better than guessing one value for all (rev-vdW-DF2 was 50% off, and misses). The worst was four times too high, in a perfect layer that left its fragments no free site, and 3 more layers gave no value. The 10 chances that a precursor reacts at a collision were 4.2 decades off, too high in 8, which misses, and is no better than guessing one value for all (rev-vdW-DF2 was 4.0 decades off, too high in 8, and misses). About half of those references are our estimates from the dose that saturates a face, whereas the calculation is for its best site. The 12 chances that H₂ or CH₄ reacts at a collision with a metal were 1.6 decades off, too high in 12, which passes (rev-vdW-DF2 was 1.0 decades off, too high in 10, and passes). The 43 full layers' densities were 27% off, which misses. On metals the outcome was right for 42 of 43 molecules that react on heating, and 18 of 27 that leave whole, which misses. Another 5 of its slowest cases hadn't ended. No rate was checked for a precursor of Mo, Ru or Hf, on a native oxide, or for any precursor on a layer. The SiO₂ slab isn't in its lowest form. The values here count from the slab as it was prepared, unless they say otherwise.", "definitions": "Energies are electronic ones, in eV, with no zero-point term. A binding energy, a top and a reaction energy count from the surface and the molecule apart, and are negative where they lie lower. A reaction's top is its highest saddle, or what stands in for one, and its products may lie higher still. Its barrier is that top above the whole molecule's bound state, as it's given. No barrier was searched between that state and the gas or a path's start, so the desorption barrier is taken as the binding's size. A reaction's values are those of the site where its path was followed, and its product may lie lower at another. A table of the fastest reaction's rates takes each method's own fastest at each temperature. A star marks what is bound to the surface, and ·H a molecule or ligand that has taken up a hydrogen.", "rates": {"about": "Rates are by transition-state theory, from each named method's energies on r²SCAN+rVV10's structures, with a value for each temperature. The spread is the range of the methods' logarithms. rev-vdW-DF2 and optB88-vdW are close kin, so their agreement shows little. Gases are ideal, with their translation, rigid rotation, symmetry number and spin. Calculated vibrations are r²SCAN+rVV10's harmonic ones, of the whole molecule and of the surface's light atoms that it engages. A small imaginary one counts as real, and any under 50 cm⁻¹ is raised to that. Estimated vibrations come from a rule of ours, which turns a gas's rigid motions into soft vibrations and is fitted to calculated ones, so their prefactors are only typical ones. On 919 calculated states, most of them outside that fit, it misses the free energy's thermal part by 12% on average (about 13-fold in a rate at 280 °C), and by far more with bulky ligands, so it's shifted to match a like calculated state where there is one. Where H₂ meets a precursor's fragment, the estimate for a top or an added product is instead the median of the like calculated ones, which misses those by 7% on average. Every site is taken to cover 0.2 nm², to match the calculated one, to ignore its neighbours and to trap each molecule that strikes it while it's empty. Desorption follows from that by detailed balance. “At once” marks a constant over kT/h, about 10¹³ s⁻¹, where this theory fails and no spread is given. A reaction's rate is how fast an unreacted site is converted for good, if that were its only reaction. A product can fall back until its by-product leaves, or until a further step uses it up, which is assumed to take a second. Only the time that a site spends unreacted is counted, so a rate can exceed that step's. The rate includes the wait for a molecule, so it can't exceed the collisions, and methods that all reach that limit may still differ on the barrier. Tunnelling, other conformers and a weakly bound molecule's free gliding are left out, so the spread isn't the whole error. These are single steps on an ideal face, and not rates of growth.", "celsius": [250, 400, 550], "pressures_Pa": {"precursor": 10, "co-reactant": 100}}, "surfaces": {"hydroxylated SiGe": {"is": "Si₀.₅Ge₀.₅(100), with OH on each dimer's Si and H on its Ge, on alternate sides of the row", "note": "The alloy is one random arrangement, with each layer half Ge and every dimer Si–Ge, whereas Ge gathers at a real face.", "slab's_band_edges_from_the_vacuum_eV": {"r²SCAN+rVV10": {"highest_filled": -4.72, "lowest_empty": -3.24}, "HSE06-D3(BJ)": {"highest_filled": -4.98, "lowest_empty": -3.09}}}, "SiO₂": {"is": "amorphous SiO₂ with 4.1 OH per nm²", "note": "This is one patch of 1.5 nm² of one glass, whose sites differ from each other and from other patches'. It has strained small rings, and hollows about 5 Å deep.", "slab's_band_edges_from_the_vacuum_eV": {"r²SCAN+rVV10": {"highest_filled": -8.15, "lowest_empty": -1.93}, "HSE06-D3(BJ)": {"highest_filled": -9.09, "lowest_empty": -1.75}}}}, "precursor_on_the_clean_surfaces": {"hydroxylated SiGe": {"cell": "1.22 nm², 84 atoms before the gas, 2×2 k-points and 540 eV", "doubts": ["Some of these results are doubtful; see the notes after them."], "whole_molecule": {"held_by": "4 hydrogen bonds between its Cl and the face's H", "shortest_distances_Å": {"its Cl to the face's H": 2.21}, "its_most_stretched_bond": "Mo–Cl, by 4%", "binding_energy_eV": {"r²SCAN+rVV10": -1.79, "rev-vdW-DF2": -1.57, "optB88-vdW": -1.81, "HSE06-D3(BJ)": -1.96, "spread": "0.39 eV (22%)"}, "vibrations": "calculated", "desorption": {"log10_prefactor_per_second_at_400_C": 16.3, "log10_rate_constant_per_second": {"r²SCAN+rVV10": [0.3, 3.9, 6.1], "rev-vdW-DF2": [2.5, 5.6, 7.5], "optB88-vdW": [0.2, 3.8, 6.0], "HSE06-D3(BJ)": [-1.3, 2.7, 5.1], "spread": [3.8, 2.9, 2.4]}}}, "fastest_reaction_by_r²SCAN+rVV10_at_400_C": {"equation": "O–H* + MoOCl₄ → O–MoOCl₃* + HCl", "sort": "exchange of its Cl with the face's O–H", "lengths_at_its_top_Å": {"O–H, parting": 0.96, "H–Cl, forming": 3.52, "Mo–O, forming": 2.76}, "barrier_eV": {"r²SCAN+rVV10": 0.76, "rev-vdW-DF2": 0.72, "optB88-vdW": 0.73, "HSE06-D3(BJ)": 0.79, "spread": "0.07 eV (9%)"}, "top_eV": {"r²SCAN+rVV10": -1.03, "rev-vdW-DF2": -0.86, "optB88-vdW": -1.08, "HSE06-D3(BJ)": -1.17, "spread": "0.31 eV (30%)"}, "reaction_energy_with_the_by_product_in_the_gas_eV": {"r²SCAN+rVV10": -0.86, "rev-vdW-DF2": -0.81, "optB88-vdW": -0.95, "HSE06-D3(BJ)": -0.92, "spread": "0.14 eV (16%)"}, "desorption_barrier_of_the_by_product_eV": {"r²SCAN+rVV10": 0.2, "rev-vdW-DF2": 0.13, "optB88-vdW": 0.2, "HSE06-D3(BJ)": 0.24, "spread": "0.11 eV (55%)"}, "vibrations": "calculated", "log10_prefactor_per_second_at_400_C": 11.9}, "log10_rate_of_the_fastest_reaction_per_site_per_second": {"r²SCAN+rVV10": [4.0, 4.1, 4.0], "rev-vdW-DF2": [4.1, 4.1, 3.8], "optB88-vdW": [4.1, 4.1, 4.0], "HSE06-D3(BJ)": [3.9, 4.1, 4.1], "spread": [0.2, 0.0, 0.3]}, "other_reactions": [{"equation": "Ge–H* + MoOCl₄ → Ge–MoOCl₃* + HCl", "r²SCAN+rVV10": {"top_eV": -0.78, "reaction_energy_with_the_by_product_in_the_gas_eV": -0.99}}, {"equation": "Ge–H* + MoOCl₄ → Ge–Cl* + MoHOCl₃", "r²SCAN+rVV10": {"top_eV": -0.66, "reaction_energy_with_the_by_product_in_the_gas_eV": -0.24}}, {"equation": "MoOCl₄ → MoOCl₃* + Cl*, opening one of the face's Si–Ge bonds", "doubts": ["Some of these results are doubtful; see the notes after them."], "r²SCAN+rVV10": {"top_eV": -0.53, "reaction_energy_eV": -1.57}, "notes_on_the_results": {"doubts": ["At 400 °C its product mostly falls back.", "One of its bonds parts where no saddle was located, so its saddle is that of another stage.", "Its saddle is very loose, or another motion's.", "A path with a saddle 1.28 eV lower was passed over, for its poorer product or its other stages."]}}, {"equation": "Ge–H* + MoOCl₄ → Ge–(MoOCl₄·H)*", "r²SCAN+rVV10": {"top_eV": -0.48, "reaction_energy_eV": -0.67}, "notes_on_the_results": {"doubts": ["At 400 °C its product mostly falls back."]}}], "notes_on_the_results": {"doubts": ["In r²SCAN+rVV10 the bound molecule closes the slab's gap, so part of an electron has probably moved between them, and the binding may depend more than usual on the cell and the functional."]}}, "SiO₂": {"cell": "1.45 nm², 101 atoms before the gas, 1×1 k-points and 540 eV", "whole_molecule": {"held_by": "1 bond between its Mo and the face's O and 1 hydrogen bond between its Cl and the face's H", "shortest_distances_Å": {"its Mo to the face's O": 2.42, "its Cl to the face's H": 2.36}, "its_most_stretched_bond": "Mo–Cl, by 4%", "bader_charge_of_the_bound_molecule_e": -0.02, "binding_energy_eV": {"r²SCAN+rVV10": -0.96, "rev-vdW-DF2": -0.78, "optB88-vdW": -0.95, "HSE06-D3(BJ)": -0.97, "ωB97M-V": -0.99, "spread": "0.21 eV (22%)"}, "vibrations": "calculated", "desorption": {"log10_prefactor_per_second_at_400_C": 17.2, "log10_rate_constant_per_second": {"r²SCAN+rVV10": [9.2, 11.0, 12.1], "rev-vdW-DF2": [10.9, 12.3, 13.2], "optB88-vdW": [9.3, 11.0, 12.1], "HSE06-D3(BJ)": [9.0, 10.9, 12.0], "ωB97M-V": [8.9, 10.7, 11.9], "spread": [2.0, 1.6, 1.3]}}}, "fastest_reaction_by_r²SCAN+rVV10_at_400_C": {"equation": "O–H* + MoOCl₄ → O–MoOCl₃* + HCl", "doubts": ["Some of these results are doubtful; see the notes after them."], "sort": "exchange of its Cl with the face's O–H", "lengths_at_its_top_Å": {"O–Mo, forming": 3.18}, "barrier_eV": {"r²SCAN+rVV10": 0.66, "rev-vdW-DF2": 0.58, "optB88-vdW": 0.61, "HSE06-D3(BJ)": 0.63, "ωB97M-V": 0.68, "spread": "0.10 eV (15%)"}, "top_eV": {"r²SCAN+rVV10": -0.3, "rev-vdW-DF2": -0.2, "optB88-vdW": -0.33, "HSE06-D3(BJ)": -0.34, "ωB97M-V": -0.31, "spread": "0.14 eV (47%)"}, "reaction_energy_with_the_by_product_in_the_gas_eV": {"r²SCAN+rVV10": 0.03, "rev-vdW-DF2": 0.08, "optB88-vdW": -0.03, "HSE06-D3(BJ)": -0.04, "ωB97M-V": -0.06, "spread": "0.14 eV"}, "the_same_with_the_product_settled_to_a_lower_form_which_the_rates_do_not_use_eV": {"r²SCAN+rVV10": -0.5, "rev-vdW-DF2": -0.35, "optB88-vdW": -0.5, "HSE06-D3(BJ)": -0.54, "ωB97M-V": -0.63, "spread": "0.28 eV (56%)"}, "desorption_barrier_of_the_by_product_eV": {"r²SCAN+rVV10": 0.5, "rev-vdW-DF2": 0.4, "optB88-vdW": 0.44, "HSE06-D3(BJ)": 0.42, "ωB97M-V": 0.36, "spread": "0.14 eV (28%)"}, "vibrations": "calculated", "log10_prefactor_per_second_at_400_C": 13.0, "notes_on_the_results": {"doubts": ["Its top is that of an earlier step, on the one way that DFT traced back from its path's start, and another way might be lower."]}}, "log10_rate_of_the_fastest_reaction_per_site_per_second": {"r²SCAN+rVV10": [1.4, 1.0, 0.8], "rev-vdW-DF2": [0.5, 0.3, 0.2], "optB88-vdW": [1.8, 1.3, 1.0], "HSE06-D3(BJ)": [1.9, 1.4, 1.1], "ωB97M-V": [1.6, 1.1, 0.9], "spread": [1.4, 1.1, 0.9]}, "other_reactions": [{"equation": "O–H* + MoOCl₄ → O–MoCl₄(OH)*", "doubts": ["Some of these results are doubtful; see the notes after them."], "r²SCAN+rVV10": {"top_eV": -0.11, "reaction_energy_eV": -0.13}, "notes_on_the_results": {"doubts": ["At 400 °C its product mostly falls back.", "Its product is only a shoulder just past the saddle, and no settled form of it was found."]}}]}}, "co_reactant_on_what_the_precursor_leaves_at_250_C": {"SiO₂": {"the_fragment": "It's the product of O–H* + MoOCl₄ → O–MoOCl₃* + HCl. The fragment is taken as given. By r²SCAN+rVV10 at 250 °C and 10 Pa it forms at 10^1.4 s⁻¹ for each site. That first reaction has doubts of its own. An atom that is called the face's may be the fragment's.", "cell": "1.45 nm², 105 atoms before the gas, 1×1 k-points and 540 eV", "whole_molecule": {"held_by": "no bond or hydrogen bond, going by distances", "shortest_distances_Å": {"its H to the face's Cl": 3.47}, "bader_charge_of_the_bound_molecule_e": 0.0, "binding_energy_eV": {"r²SCAN+rVV10": -0.02, "rev-vdW-DF2": -0.02, "optB88-vdW": -0.03, "HSE06-D3(BJ)": -0.04, "ωB97M-V": -0.03, "spread": "0.02 eV"}, "vibrations": "calculated", "desorption": {"log10_prefactor_per_second_at_400_C": 11.1, "log10_rate_constant_per_second": {"r²SCAN+rVV10": [12.0, 11.8, 11.6], "rev-vdW-DF2": [11.9, 11.8, 11.6], "optB88-vdW": [11.9, 11.7, 11.6], "HSE06-D3(BJ)": [11.8, 11.7, 11.5], "ωB97M-V": [11.9, 11.7, 11.6], "spread": [0.2, 0.1, 0.1]}}}, "fastest_reaction_by_r²SCAN+rVV10_at_400_C": {"equation": "MoOCl₃* + H₂ → MoHOCl₂* + HCl", "sort": "transfer of its hydrogen to the fragment's Cl", "lengths_at_its_top_Å": {"H–H, parting": 0.79, "H–Cl, forming": 2.05, "Mo–H, forming": 2.06}, "barrier_eV": {"r²SCAN+rVV10": 1.24, "rev-vdW-DF2": 1.26, "optB88-vdW": 1.28, "HSE06-D3(BJ)": 1.26, "ωB97M-V": 1.21, "spread": "0.07 eV (6%)"}, "top_eV": {"r²SCAN+rVV10": 1.21, "rev-vdW-DF2": 1.24, "optB88-vdW": 1.25, "HSE06-D3(BJ)": 1.22, "ωB97M-V": 1.18, "spread": "0.07 eV (6%)"}, "reaction_energy_with_the_by_product_in_the_gas_eV": {"r²SCAN+rVV10": 1.04, "rev-vdW-DF2": 1.02, "optB88-vdW": 1.09, "HSE06-D3(BJ)": 0.84, "ωB97M-V": 0.74, "spread": "0.35 eV (34%)"}, "desorption_barrier_of_the_by_product_eV": {"r²SCAN+rVV10": 0.39, "rev-vdW-DF2": 0.35, "optB88-vdW": 0.45, "HSE06-D3(BJ)": 0.42, "ωB97M-V": 0.39, "spread": "0.10 eV (26%)"}, "vibrations": "calculated", "log10_prefactor_per_second_at_400_C": 8.9}, "log10_rate_of_the_fastest_reaction_per_site_per_second": {"r²SCAN+rVV10": [-8.8, -6.0, -4.2], "rev-vdW-DF2": [-9.0, -6.2, -4.3], "optB88-vdW": [-9.1, -6.2, -4.4], "HSE06-D3(BJ)": [-8.8, -6.0, -4.2], "ωB97M-V": [-8.5, -5.8, -4.0], "spread": [0.6, 0.4, 0.4]}, "other_reactions": [{"equation": "MoOCl₃* + H₂ → MoHCl₃(OH)*", "r²SCAN+rVV10": {"top_eV": 2.19, "reaction_energy_eV": 1.09}, "notes_on_the_results": {"doubts": ["At 400 °C its product mostly falls back."]}}]}}, "comparison": {"about": "These are calculated steps on ideal slabs, and no forecast of whether or where a film grows, even where the methods agree. A rule that we built on such steps called 22 of 50 published cases of selective deposition rightly (44%), where always saying “no selectivity” gets 25. What follows comes from the same states as the rates above. The precursor's uptake is how often an empty site gains it for at least a second. Where the bound molecule stays that long, every collision is assumed to count, less any that a calculated saddle before that state turns back. Otherwise it's the collisions times the chance of its likeliest reaction that leaves its central atom there. It has a range where a product can fall back or carry that atom off, or where the whole molecule, if it ignored its neighbours, would fill most sites but leaves within a second, as the further step that uses that state up takes a second or no time. Where r²SCAN+rVV10 has a by-product leave within that second, its calculated exit is the further step, and gives no range.", "log10_of_the_precursor's_uptake_on_hydroxylated SiGe_over_that_on_SiO₂": {"r²SCAN+rVV10": [2.7, 3.1, 3.2], "rev-vdW-DF2": [3.6, 3.8, 3.6], "optB88-vdW": [2.4, 2.8, 3.0], "HSE06-D3(BJ)": [2.3, 2.7, 3.0], "spread": [1.3, 1.1, 0.6]}, "at_400_C": "By r²SCAN+rVV10, on hydroxylated SiGe the precursor is taken up by reacting (O–H* + MoOCl₄ → O–MoOCl₃* + HCl), at about 10^4 s⁻¹. On hydroxylated SiGe the precursor also reacts and leaves again (Ge–H* + MoOCl₄ → Ge–Cl* + MoHOCl₃), at about 10^4 s⁻¹, which doesn't deposit its central atom but changes the face. On SiO₂ the precursor is taken up by reacting (O–H* + MoOCl₄ → O–MoOCl₃* + HCl), at about 10^1 s⁻¹. On SiO₂ that reaction may have an easier way than the one that is given, so the rate may be too low. Its calculated uptake is at least tenfold faster on hydroxylated SiGe by all 4 methods. It's over 1 s⁻¹ on both by all 4 methods."}, "run_times": {"about": "Measured hours of all the calculations that this pair draws on, most of which other records share. A card is a GPU.", "programs": ["dft", "dft", "PET-MAD-S 1.6.0", "simple-dftd3 1.7"], "r²SCAN+rVV10": {"core_hours": 885.35}, "rev-vdW-DF2": {"core_hours": 45.92}, "optB88-vdW": {"core_hours": 39.64}, "HSE06-D3(BJ)": {"core_hours": 159.95, "card_hours": 0.06}, "ωB97M-V": {"core_hours": 15.48, "card_hours": 0.13}, "searches, and other runs": {"core_hours": 197.66, "card_hours": 0.25}}}